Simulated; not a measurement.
{"formula": "CaMgPBr", "space_group": "R-3m", "property": "one free layer's structure and bands, and the energy to peel it off the crystal", "method": {"name": "r²SCAN+rVV10, with HSE06 for the gap that is marked so", "program": "dft", "known_error": "In our tests its exfoliation energies lay within the wide scatter of measurements for three crystals and 35% under the one measurement for a fourth, the gaps of 11 monolayers were on average a fifth narrower than tunnelling spectra give on a substrate (which itself narrows them), and the ionisation energies of three dichalcogenides were within 0.15 eV of the usual values on a substrate, so that with the narrow gaps their affinities came out 0.4 to 0.6 eV too large, while wide-gap BN's ionisation energy was 1.5 eV too small. Those tests were all without HSE06."}, "notes": ["The layer's values leave out spin–orbit coupling.", "The shortest contact between the crystal's layers is Br–Br.", "The layer was relaxed with about 14 Å of vacuum between its images, keeping its symmetry, and wasn't tested for distortions or unstable vibrations. Its cell is converged to about 0.3% by its stress, with any steps made between relaxations in fixed cells.", "The space group and the ground state are the bulk crystal's, as are the sizes of the errors in the later notes, though their warnings about the method hold for the layer too.", "The remaining notes are on the crystal's structure and ground state.", "The gap in r²SCAN+rVV10 is typically 20 to 30% too narrow, by our tests."], "caution": "Some of these results are doubtful; see the notes after them.", "structure": {"free_layer": {"layer_group_in_its_standard_setting": "p-3m1", "cell": {"a": 4.222, "b": 4.222, "gamma": 120.0}, "columns": ["element", "x", "y", "height_Å"], "atoms": [["Ca", 0.0, 0.0, -3.481], ["Ca", 0.0, 0.0, 3.481], ["Mg", 0.3333, 0.6667, -0.933], ["Mg", 0.6667, 0.3333, 0.933], ["P", 0.6667, 0.3333, -1.711], ["P", 0.3333, 0.6667, 1.711], ["Br", 0.3333, 0.6667, -5.035], ["Br", 0.6667, 0.3333, 5.035]], "relaxed_in": "r²SCAN+rVV10"}, "bulk_crystal": {"cell": {"a": 4.222, "c": 39.489}, "sites": [["Ca", "6c", 0, 0, 0.0881], ["Mg", "6c", 0, 0, 0.3097], ["P", "6c", 0, 0, 0.3767], ["Br", "6c", 0, 0, 0.206]], "relaxed_in": "r²SCAN+rVV10", "starting_structure": "a calculated one from the Alexandria database"}}, "values": {"exfoliation_energy_meV_per_Å2": 11.7, "exfoliation_energy_meV_per_atom": 23, "layer_band_gap_eV": 2.45, "layer_gap_is_direct": false, "layer_least_direct_gap_eV": 3.05, "layer_valence_top_at": "Γ", "layer_conduction_bottom_at": "M", "layer_band_gap_hse06_eV": 2.82, "layer_ionisation_energy_eV": 6.16, "layer_electron_affinity_eV": 3.71, "layer_magnetic_order": "none", "layer_thickness_between_outermost_nuclei_Å": 10.07, "layer_strain_when_freed_percent": 0.0, "layer_spacing_in_the_crystal_Å": 13.16, "shortest_contact_between_layers_Å": 3.95}, "ground_state": {"method": "r²SCAN+rVV10", "program": "dft", "energy_above_hull_meV_per_atom": 3, "magnetic_order": "none"}, "notes_on_the_results": {"notes": ["Where the edges lie is less sure than the gap, since other valleys may come close.", "In HSE06, by the DFT code, at the same positions and without spin–orbit coupling, the layer's gap is 2.82 eV, indirect by 0.65 eV. The crystal's gap in HSE06 is 2.78 eV."]}, "run_times": {"this_property": ["r²SCAN+rVV10 single point, 7 runs (8 atoms): from 4 s to 9 s (both of those: 108 k-points) on 4 vCPUs, summing to 46 s.", "r²SCAN+rVV10 relaxation in a fixed cell, 2 runs (8 atoms, 36 k-points, cell with vacuum): 7 s (5 steps) and 8 s (3 steps) on 4 vCPUs (AMD EPYC).", "r²SCAN+rVV10 single point with band energies, 2 runs (8 atoms, 36 k-points, cell with vacuum): 7 s (bands at 11 k-points) and 11 s (bands at 32 k-points) on 4 vCPUs (AMD EPYC).", "HSE06 single point, 2 runs (8 atoms): 5 s (64 k-points) and 13 s (36 k-points, cell with vacuum) on 16 vCPUs.", "Together these used 10 vCPU-minutes."]}}